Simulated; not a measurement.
{"formula": "AlPO4", "space_group": "P2_1", "property": "phonon spectrum", "method": {"name": "harmonic phonons by finite displacements in r²SCAN", "program": "Our DFT code for the forces and phonopy 4.13 for the interpolation, with our own scripts for the force constants and sums", "known_error": "In our tests of r²SCAN, 11 of 136 crystals with a measured structure had an imaginary mode, and in 7 crystals whose lowest mode was at 20i to 73i cm⁻¹, VASP's lay within 9 cm⁻¹ of it."}, "notes": ["The LO–TO splitting is from Born charges and ε∞ found by perturbation theory in our DFT code with r²SCAN.", "The optical frequencies at Γ are without the shift of the longitudinal modes.", "The zone's boundary is listed only where a wave doubles the cell.", "A negative frequency is an imaginary one.", "Wavevectors q are in the reciprocal axes of the conventional cell.", "The remaining notes are on the crystal's structure and ground state.", "A real form can lie above another if it is made at high pressure or temperature. DFT can also misrank two forms, as r²SCAN puts rutile above anatase, and hcp Co above bcc.", "The gap in r²SCAN is typically 20 to 30% too narrow, by our tests."], "caution": "Some of these results are doubtful; see the notes after them.", "structure": {"cell": {"a": 5.091, "b": 8.316, "c": 4.984, "beta": 119.2}, "sites": [["Al", "2a", 0.1709, 0, 0.4251], ["P", "2a", 0.1738, 0.3741, 0.247], ["O", "2a", -0.0557, 0.3855, 0.9057], ["O", "2a", 0.0805, 0.482, 0.4346], ["O", "2a", 0.1923, 0.2005, 0.3494], ["O", "2a", 0.52, 0.9296, 0.7043]], "relaxed_in": "r²SCAN", "starting_structure": "a measured one from the Crystallography Open Database"}, "values": {"has_imaginary_modes": null, "highest_frequency_cm-1": 1282, "optical_frequencies_at_gamma_cm-1": [45, 50, 80, 111, 170, 202, 210, 260, 309, 356, 391, 393, 406, 432, 432, 458, 472, 473, 486, 660, 696, 712, 713, 726, 745, 1104, 1107, 1111, 1114, 1115, 1152, 1164, 1264], "highest_longitudinal_frequency_at_gamma_cm-1": 1282, "frequencies_at_zone_boundary_cm-1": {"q = (1/2, 0, 0)": [8, 32, 79, 106, 132, 147, 197, 227, 246, 250, 255, 269, 377, 381, 394, 403, 420, 420, 447, 451, 485, 544, 609, 680, 712, 730, 743, 765, 1109, 1114, 1123, 1125, 1168, 1172, 1231, 1244], "q = (1/2, 1/2, 0)": [14, 14, 44, 44, 157, 157, 219, 219, 241, 241, 277, 277, 366, 366, 401, 401, 422, 422, 445, 445, 515, 515, 652, 652, 724, 724, 749, 749, 1112, 1112, 1125, 1125, 1164, 1164, 1243, 1243], "q = (0, 0, 1/2)": [19, 57, 98, 113, 140, 177, 194, 204, 225, 230, 245, 289, 356, 368, 379, 393, 424, 430, 453, 471, 491, 549, 635, 669, 727, 727, 732, 736, 1108, 1110, 1118, 1128, 1167, 1171, 1239, 1241], "q = (1/2, 0, 1/2)": [26, 66, 93, 116, 147, 147, 186, 190, 228, 229, 282, 322, 339, 355, 376, 381, 413, 444, 449, 456, 520, 553, 618, 681, 710, 729, 734, 749, 1114, 1114, 1119, 1128, 1161, 1170, 1214, 1259], "q = (0, 1/2, 0)": [33, 33, 42, 42, 117, 117, 144, 144, 180, 180, 275, 275, 377, 377, 399, 399, 439, 439, 472, 472, 503, 503, 680, 680, 713, 713, 739, 739, 1107, 1107, 1114, 1114, 1141, 1141, 1272, 1272], "q = (1/2, 1/2, 1/2)": [34, 34, 101, 101, 145, 145, 198, 198, 227, 227, 291, 291, 354, 354, 384, 384, 423, 423, 448, 448, 539, 539, 656, 656, 720, 720, 739, 739, 1114, 1114, 1121, 1121, 1164, 1164, 1242, 1242], "q = (0, 1/2, 1/2)": [46, 46, 96, 96, 144, 144, 193, 193, 228, 228, 297, 297, 356, 356, 378, 378, 422, 422, 465, 465, 519, 519, 670, 670, 717, 717, 732, 732, 1109, 1109, 1123, 1123, 1164, 1164, 1244, 1244]}, "dispersion_cm-1": {"(ζ, 0, 0)": {"ζ = 0": [0, 0, 0, 45, 51, 80, 112, 170, 202, 210, 260, 310, 356, 391, 393, 420, 431, 437, 458, 472, 486, 523, 663, 696, 713, 716, 726, 749, 1104, 1111, 1114, 1114, 1152, 1164, 1238, 1264], "ζ = 1/24*": [-3, 11, 19, 52, 53, 78, 114, 170, 203, 211, 260, 309, 357, 391, 394, 420, 430, 438, 458, 472, 486, 523, 660, 697, 713, 716, 726, 750, 1105, 1111, 1113, 1115, 1152, 1164, 1237, 1264], "ζ = 1/4*": [34, 36, 57, 75, 95, 148, 166, 179, 217, 227, 259, 291, 369, 386, 400, 410, 425, 436, 442, 461, 504, 519, 622, 698, 706, 723, 735, 763, 1108, 1113, 1118, 1123, 1157, 1169, 1234, 1254], "ζ = 1/2": [8, 32, 79, 106, 132, 147, 197, 227, 246, 250, 255, 269, 377, 381, 394, 403, 420, 420, 447, 451, 485, 544, 609, 680, 712, 730, 743, 765, 1109, 1114, 1123, 1125, 1168, 1172, 1231, 1244]}, "(0, ζ, 0)": {"ζ = 0": [0, 0, 0, 45, 50, 81, 111, 171, 202, 210, 263, 309, 358, 391, 393, 406, 432, 440, 471, 473, 486, 514, 660, 700, 713, 714, 734, 745, 1106, 1107, 1112, 1115, 1130, 1152, 1264, 1280], "ζ = 1/4*": [22, 29, 34, 45, 74, 102, 125, 159, 196, 197, 266, 295, 365, 387, 395, 403, 436, 440, 471, 472, 492, 511, 666, 695, 713, 713, 735, 743, 1106, 1107, 1112, 1115, 1133, 1149, 1267, 1278], "ζ = 1/2": [33, 33, 42, 42, 117, 117, 144, 144, 180, 180, 275, 275, 377, 377, 399, 399, 439, 439, 472, 472, 503, 503, 680, 680, 713, 713, 739, 739, 1107, 1107, 1114, 1114, 1141, 1141, 1272, 1272]}, "(0, 0, ζ)": {"ζ = 0": [0, 0, 0, 45, 51, 80, 111, 170, 205, 210, 260, 309, 356, 391, 393, 414, 431, 444, 458, 472, 477, 530, 661, 696, 713, 724, 726, 745, 1104, 1107, 1111, 1114, 1151, 1164, 1229, 1279], "ζ = 1/6*": [-32, 39, 60, 81, 85, 110, 134, 171, 210, 219, 254, 313, 355, 381, 387, 404, 430, 449, 455, 471, 486, 531, 640, 701, 716, 717, 729, 749, 1105, 1107, 1114, 1120, 1153, 1167, 1228, 1272], "ζ = 1/4*": [-27, 47, 75, 99, 118, 127, 158, 173, 217, 224, 250, 315, 354, 374, 380, 399, 427, 444, 457, 471, 490, 537, 629, 698, 713, 720, 731, 748, 1106, 1108, 1115, 1125, 1156, 1169, 1228, 1265], "ζ = 1/2": [19, 57, 98, 113, 140, 177, 194, 204, 225, 230, 245, 289, 356, 368, 379, 393, 424, 430, 453, 471, 491, 549, 635, 669, 727, 727, 732, 736, 1108, 1110, 1118, 1128, 1167, 1171, 1239, 1241]}}, "density_of_states": {"bin_width_cm-1": 100, "percent_of_modes": [9, 13, 10, 11, 13, 5, 6, 11, 0, 0, 0, 17, 6], "percent_imaginary": 0.3}, "mean_frequency_cm-1": null, "zero_point_energy_meV_per_atom": null, "vibrational_entropy_J_per_K_mol_atoms": null, "isochoric_heat_capacity_J_per_K_mol_atoms": null}, "ground_state": {"method": "r²SCAN", "program": "our DFT code", "energy_above_hull_meV_per_atom": 10, "magnetic_order": "none"}, "notes_on_the_results": {"notes": ["The force constants are from frozen waves at 8 distinct wavevectors, on a superlattice that is at least 9 Å across. One more wave was calculated, where the interpolation was imaginary. 2 further waves were calculated apart, and the interpolation doesn't use them.", "It isn't settled whether any mode is imaginary. The lowest calculated mode is 9i cm⁻¹ at q = (0, 0, 1/5). That mode's stiffness is within the calculation's noise of zero. It has 72% of its kinetic energy on O, 17% on P and 12% on Al. O moves furthest.", "The sums over the modes don't count as values, since they need every mode to be real, which is in doubt. With every imaginary mode, which is 0.3% of all, taken as a real one of the same size, the sums over the zone give a mean frequency of 549 cm⁻¹, a zero-point energy of 102.0 meV per atom, and at 298 K an entropy of 16.2 and a heat capacity of 15.1 J/(K·mol of atoms). The lowest gap in the spectrum runs from 322 to 339 cm⁻¹.", "The dispersion's lines are in the reciprocal axes of the conventional cell, and run from Γ up to the wave that doubles the primitive cell. A point with * is interpolated, which is least sure for the lowest branches, and can make a real mode imaginary. At ζ = 0 the longitudinal modes have their shift for that direction. On a superlattice under 10 Å across, a low mode with * can be off by half or more, as one was in our test of HfVGe. A mode with * that lies below the lowest calculated one may be the interpolation's own error. Here the interpolation may well make the lowest modes too soft.", "The remaining notes are on the crystal's structure and ground state.", "The crystal's relaxation moved far from the starting structure.", "The crystal lies 10 meV per atom above another structure of this formula, a measured one (COD 9010367) in space group P3_121."]}, "run_times": {"this_property": ["Our DFT code, r²SCAN single point, 166 runs: from 8 s (12 atoms, 64 k-points) to 26 s (24 atoms, 32 k-points) on 4 vCPUs (AMD EPYC), summing to 52 min.", "Our DFT code, r²SCAN single point, 72 runs: from 10 s (48 atoms, 12 k-points) to 19 s (60 atoms, 12 k-points) on 16 vCPUs (AMD EPYC), summing to 17 min.", "Our DFT code, r²SCAN DFPT permittivity and Born charges with their ground state (12 atoms, 48 k-points, further k-points of its own for the field's response): 11 s on 16 vCPUs (AMD EPYC).", "phonopy, phonon spectrum and thermal properties from given force constants (12 atoms): 4 s on 4 vCPUs (AMD EPYC).", "phonopy, phonon density of states from given force constants (12 atoms): 2 s on 4 vCPUs (AMD EPYC).", "phonopy, phonon dispersion from given force constants (12 atoms): 2 s on 4 vCPUs (AMD EPYC).", "Together these used 8.2 vCPU-hours."]}}